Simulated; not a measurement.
{"formula": "WMoS4", "space_group": "P-6m2", "property": "lattice thermal conductivity", "of": {"temperature_K": 300}, "method": {"name": "the phonons' Boltzmann equation with three-phonon, four-phonon and isotope scattering, and wave-like tunnelling between branches, on forces from r²SCAN+rVV10", "program": "The DFT code, phono3py 4.13 and FourPhonon 1.3, with our own scripts for the force constants", "known_error": "In our test of r²SCAN+rVV10 near 300 K on 14 crystals of layers or chains, and none of molecules, it was typically a factor of 1.4 from the measured value, and mostly too high."}, "notes": ["W and Mo are ordered here on sites with like surroundings, over which a real sample may mix them at random. The conductivity is the ordered model's. Scattering by disorder is left out, so the disordered alloy's may be several times lower, above all where it mixes unlike masses.", "The conductivity is a mean over directions, for the perfect lattice as it is at 0 K, whether or not that survives to this temperature.", "The force constants were fitted to the forces in 124 randomly displaced supercells, with Born charges found by perturbation theory with r²SCAN.", "Across weak bonds the value is the least sure: in three layered crystals, other random supercells moved it by 11 to 24%, and the ratio of the best direction to the worst by up to 37%.", "The strongest bonds set the cubic forces' share, which says little of a loosely held atom.", "The carriers' medians are weighted by the heat that each mode carries, and that of the free path needn't be the product of the other two. These medians follow whichever modes still carry the heat, so more scattering can raise them.", "The carriers' speed along a direction is only its part that way, and the figures that name no direction are of the mean.", "Branches are counted from the lowest at each wavevector.", "The phonons' mesh has 2,205 wavevectors, and a listed mode's share of the heat is that of all its equivalent wavevectors together. The modes nearest Γ also stand for the longer waves that the mesh misses, so their shares, and those of the lowest frequencies, depend on the mesh.", "The grains' walls are taken to scatter every phonon.", "Wavevectors q are in the reciprocal axes of the conventional cell.", "The values leave out spin–orbit coupling."], "caution": "The crystal's structure or ground state is in some doubt; see the notes after the results.", "structure": {"cell": {"a": 3.171, "c": 12.464}, "sites": [["W", "1a", 0, 0, 0], ["Mo", "1d", "1/3", "2/3", 0.5], ["S", "2g", 0, 0, 0.3751], ["S", "2h", "1/3", "2/3", 0.1253]], "relaxed_in": "r²SCAN+rVV10", "starting_structure": "a calculated one from the Alexandria database"}, "values": {"conductivity_W_per_m_K": 98, "conductivity_by_axis_W_per_m_K": {"a": 150, "b": 150, "c": 1.7}, "isotopically_pure_conductivity_W_per_m_K": 130, "conductivity_in_100_nm_grains_W_per_m_K": 29, "lattice_thermal_diffusivity_mm2_per_s": 51, "isochoric_heat_capacity_MJ_per_m3_K": 1.92, "heat_carriers": {"median_free_path_nm": 280, "median_speed_km_per_s": 3.2, "median_lifetime_ps": 59, "percent_of_heat_capacity_that_carries_half_the_heat": 6.1}, "heat_carriers_along_the_best_direction": {"median_speed_km_per_s": 2.7, "median_lifetime_ps": 59, "percent_of_heat_capacity_that_carries_half_the_heat": 3.6}, "heat_carriers_along_the_worst_direction": {"median_speed_km_per_s": 1.5, "median_lifetime_ps": 72, "percent_of_heat_capacity_that_carries_half_the_heat": 0.1}, "frequency_below_which_heat_is_carried_cm-1": {"50%": 106, "90%": 154}, "percent_of_heat_by_frequency_cm-1": {"0 to 40": 8, "40 to 60": 9, "60 to 80": 11, "80 to 100": 15, "100 to 120": 21, "120 to 140": 20, "140 to 160": 10, "160 to 180": 4, "over 180": 3}, "percent_of_heat_by_branch": {"1": 19, "2": 16, "3": 18, "4": 11, "5": 24, "6": 11, "7 to 18": 2}, "modes_that_carry_the_most_heat": [{"branch": 5, "at": "q = (2/21, 1/21, 1/5)", "equivalent_wavevectors": 24, "frequency_cm-1": 85, "speed_km_per_s": 4.7, "lifetime_ps": 87, "percent_of_heat": 1.5}, {"branch": 5, "at": "q = (2/21, 1/21, 2/5)", "equivalent_wavevectors": 24, "frequency_cm-1": 86, "speed_km_per_s": 4.7, "lifetime_ps": 84, "percent_of_heat": 1.4}, {"branch": 4, "at": "q = (1/21, 0, 1/5)", "equivalent_wavevectors": 12, "frequency_cm-1": 36, "speed_km_per_s": 5.5, "lifetime_ps": 120, "percent_of_heat": 1.4}, {"branch": 5, "at": "q = (1/7, 1/21, 2/5)", "equivalent_wavevectors": 24, "frequency_cm-1": 110, "speed_km_per_s": 4.0, "lifetime_ps": 89, "percent_of_heat": 1.0}, {"branch": 5, "at": "q = (1/7, 1/21, 1/5)", "equivalent_wavevectors": 24, "frequency_cm-1": 110, "speed_km_per_s": 4.0, "lifetime_ps": 84, "percent_of_heat": 1.0}, {"branch": 3, "at": "q = (1/21, 0, 0)", "equivalent_wavevectors": 6, "frequency_cm-1": 35, "speed_km_per_s": 5.8, "lifetime_ps": 140, "percent_of_heat": 1.0}, {"branch": 5, "at": "q = (2/21, 1/21, 0)", "equivalent_wavevectors": 12, "frequency_cm-1": 85, "speed_km_per_s": 4.7, "lifetime_ps": 87, "percent_of_heat": 0.8}, {"branch": 5, "at": "q = (1/21, 1/21, 1/5)", "equivalent_wavevectors": 12, "frequency_cm-1": 59, "speed_km_per_s": 5.2, "lifetime_ps": 63, "percent_of_heat": 0.7}], "heat_capacity_weighted_anharmonic_linewidth_percent_of_frequency": 0.17, "cubic_forces_at_classical_thermal_displacements_percent_of_harmonic": 11, "four_phonon_percent_of_heat_carrying_phonons_scattering": 4, "tunnelling_percent_of_conductivity": 0}, "ground_state": {"method": "r²SCAN+rVV10", "program": "dft", "energy_above_hull_meV_per_atom": 0, "magnetic_order": "none"}, "notes_on_the_results": {"notes": ["The conductivity would be 7% higher without four-phonon scattering, and 33% lower in the relaxation-time approximation.", "Our own correction for the longest sound waves, which phono3py's mesh samples poorly, gives 2% of the conductivity.", "A separate calculation of its harmonic spectrum, by frozen waves, found no imaginary mode at its own wavevectors.", "The remaining notes are on the crystal's structure and ground state.", "The crystal's relaxation began in space group P3m1 with 6 atoms in the primitive cell, and ended within 0.03 Å of the higher symmetry of space group P-6m2.", "At its size, the gap in r²SCAN+rVV10 is typically 20 to 40% too narrow, by our tests, and can be under half the real one."]}, "run_times": {"this_property": ["Drawing of randomly displaced supercells: 1 s on 4 vCPUs (AMD EPYC).", "r²SCAN+rVV10 single point, 78 runs: from 5 s (30 atoms, 12 k-points) to 16 s (30 atoms, 30 k-points) on 16 vCPUs (AMD EPYC), summing to 11 min.", "r²SCAN+rVV10 single point, 50 runs: from 8 s (18 atoms, 24 k-points) to 16 s (24 atoms, 18 k-points) on 4 vCPUs (AMD EPYC), summing to 10 min.", "r²SCAN DFPT permittivity and Born charges with their ground state (6 atoms, 225 k-points, 4,704-point non-uniform k-mesh for the field's response in a reduced basis): 8.3 min on 16 vCPUs (AMD EPYC).", "phono3py and FourPhonon, phonon Boltzmann transport with three-phonon scattering and randomly sampled four-phonon processes, after a fit of force constants to given forces (6 atoms, 2,205 three-phonon q-points): 4.7 min on 16 vCPUs (Intel Xeon).", "Together these used 7.1 vCPU-hours."]}}